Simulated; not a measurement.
{"formula": "MnCu2Al3", "space_group": "P4/mmm", "property": "magnetic moments under pressure", "method": {"name": "r²SCAN, from cells of slightly less and more volume with the shape and atoms relaxed, at 0 K", "program": "dft", "known_error": "In our tests of r²SCAN on three strongly magnetic metals, the net moment's fall with pressure was within 12% of the measured one in two of them, but three times too small in YFe₂, and in 29 crystals whose d ln m/d ln V was 1 or more, another meta-GGA found no magnetic order in half, and typically differed by a factor of two in the rest."}, "notes": ["The remaining notes are on the crystal's structure and ground state.", "r²SCAN can give a metal moments that are too large, or that the real one lacks, and can choose the wrong order."], "caution": "Some of these results are doubtful; see the notes after them.", "structure": {"cell": {"a": 2.85, "c": 9.713}, "sites": [["Mn", "1a", 0, 0, 0], ["Cu", "2g", 0, 0, 0.3395], ["Al", "1d", 0.5, 0.5, 0.5], ["Al", "2h", 0.5, 0.5, 0.1736]], "relaxed_in": "r²SCAN", "starting_structure": "a calculated one from the Alexandria database"}, "values": {"log_moment_slope_with_log_volume": null, "hydrostatic_bulk_modulus_GPa": null}, "ground_state": {"method": "r²SCAN", "program": "dft", "energy_above_hull_meV_per_atom": 18, "magnetic_order": "ferromagnetic", "kind_of_order_is_decided_in_this_method": false}, "notes_on_the_results": {"notes": ["Under pressure the cell's shape doesn't follow smoothly, so the numbers that follow may be far off, and don't count as results. With 2% less and more volume (steps of 0.02 in ln V), and the shape and atoms relaxed, in the same magnetic order, the pressure changes by +2.65 and −2.42 GPa, which is a bulk modulus of 127 GPa. Each 1% of volume changes a by 0.27% and c by 0.46%. The integral of the spin density's size, which is 0.58 μB per atom, changes by −1.96% when squeezed and by +1.91% when stretched, so d ln m/d ln V is 0.97. The net moment changes by −0.034 and +0.034 μB per formula unit.", "The remaining notes are on the crystal's structure and ground state.", "The magnetic order is undecided, since the lowest states are too close to rank with confidence."]}, "run_times": {"this_property": ["r²SCAN relaxation in a fixed cell, 7 runs (6 atoms, 1,152 k-points, spin-polarised): from 6 s (1 step) to 15 s (3 steps) on 16 vCPUs (AMD EPYC), summing to 76 s."]}}